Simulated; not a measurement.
{"formula": "Cs2Mn2Cl7", "space_group": "Cmmm", "property": "Bader charges", "method": {"name": "r²SCAN+U+rVV10 (U = 1.7 eV on Mn), with Bader's analysis of the density", "program": "our DFT code", "known_error": "In our tests on over 100 crystals, our DFT code's and VASP's mean charges of an element differed by 0.01 e in the median, and by about 0.3 e at most, in perchlorates, where our DFT code's match a calculation with all the electrons."}, "notes": ["Sites are numbered by element in the order of the structure's list, and are given only where an element's atoms differ by 0.05 e or more.", "A Bader charge is not an oxidation state: in a salt it's usually smaller, and in an alloy it also counts how the atoms share the space.", "Our own script averages the atoms' charges, and gives any maximum of the density on a bond between two like atoms of a non-metal or metalloid to those atoms.", "Electrons between the atoms, as in an electride, count as an atom's unless the density has a maximum there.", "The remaining notes are on the crystal's structure and ground state.", "r²SCAN+U+rVV10 can choose the wrong magnetic order, or give one to a crystal that really has none."], "caution": "The crystal's structure or ground state is in some doubt; see the notes after the results.", "values": {"mean_charges_e": {"Cs": 0.9, "Mn": 1.51, "Cl": -0.69}, "charges_of_unlike_sites_e": {"Cl1": -0.76, "Cl2": -0.66, "Cl3": -0.68}, "mean_basin_volumes_Å3": {"Cs": 40.5, "Mn": 12.0, "Cl": 32.0}}, "structure": {"cell": {"a": 9.172, "b": 15.201, "c": 4.755}, "sites": [["Cs", "4i", 0, 0.2998, 0], ["Mn", "4h", 0.2305, 0, 0.5], ["Cl", "2c", 0.5, 0, 0.5], ["Cl", "4g", 0.2025, 0, 0], ["Cl", "8q", 0.1989, 0.1503, 0.5]], "relaxed_in": "r²SCAN+U+rVV10 (U = 1.7 eV on Mn)", "starting_structure": "a calculated one from the Alexandria database"}, "ground_state": {"method": "r²SCAN+U+rVV10", "program": "our DFT code", "energy_above_hull_meV_per_atom": 103, "magnetic_order": "antiferromagnetic"}, "notes_on_the_results": {"notes": ["The remaining notes are on the crystal's structure and ground state.", "Another structure of this formula, one from Alexandria in space group C2/m, lies 55 meV per atom below the crystal.", "The crystal comes out as a metal with its U, which suits insulators: a U favours moments, and an order of charges or orbitals that would open a gap can be missed."]}, "run_times": {"this_property": ["Our DFT code, r²SCAN+U+rVV10 single point with Bader charges (22 atoms, 144 k-points, spin-polarised): 88 s on 16 vCPUs (AMD EPYC)."]}}